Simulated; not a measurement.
{"formula": "KGeWO5", "space_group": "C2/c", "property": "refractive index and optical absorption", "method": {"name": "r²SCAN+U by independent particles, moved to HSE06's gap, without excitons, local fields, phonons or spin–orbit coupling", "program": "dft", "known_error": "We have no test on magnets, and in our tests on 54 other crystals with direct gaps over 1.2 eV, it missed the refractive index measured below the gap by 3% on average."}, "notes": ["In a magnet one shift for all transitions is crude, and those within an ion's own shell, which colour many such crystals, are missing. If p, d or f levels of W form a band edge, spin–orbit coupling mixes them, which can brighten a weak or forbidden transition, though not one that parity forbids, and can shrink the spread between polarisations.", "Spin–orbit coupling, which is left out, may change the gap and this spectrum.", "The onsets share the error of HSE06's gap. In our one test on a magnet of a 4d or 5d metal HSE06's gap was about 2 eV wider than the measured one, and in 44 magnetic insulators of 3d metals it missed by 0.7 eV on average.", "The remaining notes are on the crystal's structure and ground state.", "The gap in r²SCAN+U may be too narrow, but a U on Mo or W can also open a gap in a crystal that is really a metal.", "The magnetic orders were compared without spin–orbit coupling, which is strong on W, and can change which is lowest.", "r²SCAN+U can choose the wrong magnetic order, or give one to a crystal that really has none.", "A U can give moments to a compound with one d electron that really has none, as it does the metal SrVO₃, and VO₂, whose ions really pair."], "caution": "Some of these results are doubtful; see the notes after them.", "values": {"refractive_index_at_long_wavelengths": 2.13, "electronic_permittivity": 4.57, "refractive_index_at_589_nm": 1.97, "refractive_index_at_589_nm_by_polarisation": {"along c": 1.57, "perpendicular to the bc plane": 2.11, "along b": 2.23}, "birefringence_at_long_wavelengths": 0.345, "birefringence_at_589_nm": 0.66, "abbe_number": null, "onset_of_direct_absorption_at_1_per_μm_eV": 1.33, "onset_above_band_gap_eV": 0.31, "onset_of_direct_absorption_at_10_per_μm_eV": 1.77, "direct_absorption_at_589_nm_per_μm": 4.5, "efficiency_of_an_ideal_solar_cell_0.5_μm_thick_by_direct_absorption_percent": 22.5}, "structure": {"cell": {"a": 6.985, "b": 9.245, "c": 7.452, "beta": 115.26}, "sites": [["K", "4e", 0, 0.33, 0.25], ["Ge", "4e", 0, 0.6914, 0.25], ["W", "4a", 0, 0, 0], ["O", "4e", 0, 0.0484, 0.25], ["O", "8f", 0.0879, 0.2008, 0.6054], ["O", "8f", 0.2037, 0.4266, 0.8985]], "relaxed_in": "r²SCAN+U (U = 3 eV on W)", "starting_structure": "a calculated one from the Alexandria database"}, "ground_state": {"method": "r²SCAN+U", "program": "dft", "energy_above_hull_meV_per_atom": 52, "magnetic_order": "antiferromagnetic"}, "notes_on_the_results": {"notes": ["Every transition is moved down by 0.07 eV, which makes the least direct gap 1.17 eV, as in HSE06. The band gap in HSE06 is 1.02 eV, and without phonons nothing is absorbed between the two.", "The transition across r²SCAN+U's least direct gap is forbidden or nearly so: its Kane energy 2|p|²/m is under 0.01 eV. No transition at that point up to 3.0 eV higher has a mean Kane energy of 1 eV.", "Some polarisation reaches 1 per μm at 1.24 eV, and at 1.73 eV all of them do, a spread of 0.48 eV. The first polarisation lies along c and the last perpendicular to the bc plane, 89° apart.", "Up to 8 eV, the mean ε₂, smoothed by 0.1 eV, has peaks of 2.1 at 1.8 eV, 0.63 at 2.8 eV, 4.8 at 4.8 eV and 3.1 at 6.3 eV.", "Light of 589 nm lies above the direct gap, so the index there is the real part of a complex one, which we haven't tested and which can change fast with the wavelength. The mean index doesn't rise from 656 nm to 486, where it is 2.12 and 2.09, so it has no Abbe number.", "The mean indices, the absorption, its onsets and the efficiency are from n and k averaged over the three principal polarisations, whose permittivities are the eigenvalues of the complex tensor. The electronic permittivity is the mean of those eigenvalues in the static limit, and so needn't be the mean index squared. At 589 nm the three polarisations have indices of 1.58, 2.11 and 2.23, and coefficients 4πk/λ of 9.9, 1.3 and 2.3 per μm. The onsets that are given for single polarisations are for linear ones, which needn't be these. Where the polarisations differ much, a real film or powder can be far from their mean, depending on its grains' size and orientation.", "Sunlight (AM1.5G) offers 47.2 mA/cm² above the band gap of 1.02 eV, of which a film 500 nm thick on a mirror, with no reflection at its front, absorbs 34.0 by direct transitions. With only the radiative loss of a perfect absorber with that gap, a film's efficiency would be 22.5%.", "HSE06 can hold up moments and open a false gap in a compound of a 4d or 5d metal that is really a metal, as many ruthenates and molybdates are."]}, "run_times": {"this_property": ["HSE06 single point with band energies (32 atoms, 3×3×3 k-mesh, bands at 8 k-points, spin-polarised): 2.1 min on 16 vCPUs (Intel Xeon).", "HSE06 single point with band energies (32 atoms, 3×3×3 k-mesh, bands at 8 k-points, spin-polarised): 80 s on 32 vCPUs (Intel Xeon).", "PBEsol+U single point, 2 runs (32 atoms, 8 k-points, spin-polarised): 18 to 25 s each on 4 vCPUs (Intel Xeon).", "PBEsol+U search for the lowest filling of the orbitals (32 atoms, 8 k-points, spin-polarised, light settings): 3.5 min on 4 vCPUs (Intel Xeon).", "r²SCAN+U single point with independent-particle optics (32 atoms, 90 k-points, 248 bands, k·p interpolation between the k-points, spin-polarised): 4.8 min on 16 vCPUs (Intel Xeon).", "r²SCAN+U single point with independent-particle optics (32 atoms, 90 k-points, 1 k-point for the optics, 61 empty bands, spin-polarised): 84 s on 16 vCPUs (Intel Xeon).", "Together these used 3.2 vCPU-hours."]}}